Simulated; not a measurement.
{"subject": "Diffusion of one Zn adatom on bare C54-TiSi₂(001)", "series": ["Adatoms on bare C54-TiSi₂(001), in which the adatom changes", "Zn adatoms on bare faces of compounds and semiconductors, in which the substrate changes"], "substrate": "The cell has Ti₃₂Si₆₄ and one adatom, in 12.55 × 12.62 Å at 98°, and is 22.0 Å high. The slab was cut from the bulk crystal, with 4 atomic layers. The lowest 2 are held at the bulk's places. Its lattice constants are r²SCAN+rVV10's. This four-layer slab takes a slight (2×1) distortion, which is calculated and not a measured one. This clean face is only metastable. The clean slab was relaxed in each semilocal method, also from one random shake, which found nothing lower by over 0.02 eV.", "method": {"r²SCAN+rVV10": "Plane-wave PAW in the DFT code, with a cutoff of 450 eV (the middle of a smooth one), 3 × 3 k-points centred on Γ, Gaussian smearing of 0.15 eV extrapolated to zero, and a dipole correction. Spin is collinear, with a free moment. Each site and saddle is converged to 0.03 eV/Å on DFT's own forces, and each saddle's DFT curvature along its path is negative or nearly zero, unless a doubt says otherwise. Forces had an SCF tolerance of 1e-6 eV an atom, which is looser than the default. Each energy had the default, and the program's search for lower electronic states.", "rev-vdW-DF2": "Converged in the same way in the same cell, with a cutoff of 420 eV. r²SCAN+rVV10's points didn't give its barriers, so it had a search of its own, from those paths.", "RPBE": "Converged in the same way in the same cell, with a cutoff of 420 eV. r²SCAN+rVV10's points didn't give its barriers, so it had a search of its own, from those paths.", "search": "The learned potential PET-MAD-S v1.6.0 and then PET-OMAD-S v1.0.0, corrected to this case's 256 r²SCAN+rVV10 points, proposed the structures. From 14 unlike places it found 10 sites and traced 41 paths between sites. Exchange with the surface's atoms isn't covered. Every energy here is DFT's, but which sites a saddle joins, and the stability of each point in other directions, rest on that corrected potential.", "left_out": "The energies have no zero-point or thermal part, and no spin–orbit coupling. The cell is neutral, and the surface has no defects but those named."}, "known_errors": ["Against 87 measured barriers on flat faces, mostly of metals, r²SCAN+rVV10's median error is 26% (0.08 eV), more often too high than too low, which misses our mark of 20%. Between cases that share an adatom or a substrate and differ by over 0.1 eV, it has the right order in 169 of 186 pairs, with a mean error of 47% of the mean difference. The measurements have errors too, and those of different laboratories sometimes differ severalfold. Only 9 of them aren't on metals (Ge(001), Si(001), TiO2(110), graphene), and there the median error is 31% (0.09 eV), or 26% in PBEsol.", "Against 26 measured adsorption energies of metal atoms, nearly all on metals, r²SCAN+rVV10's median error is 26% (0.53 eV; always guessing the measured median gives 15%), and it binds too strongly in 21. That misses our mark of 10%.", "A harder search from other starts, begun on another potential, was made for 19 random cases of this sort (4 slower ones, on the less symmetric faces above all, had not ended, and may do worse). It changed 1 of 18 barriers by over 0.03 eV (+0.12 eV), and 3 more had a value in only one of the searches. Rearranged structures are only met by chance, and it met one over 0.1 eV below the usual search's lowest in 4 of those cases. In one its lowest site was 0.1 eV (3%) lower.", "Thicker or wider slabs of this sort weren't tried with an adatom."], "meanings": "An adsorption energy is from the clean slab and the free atom, and is negative where the atom binds. A barrier for hopping is the highest saddle on the lowest route that was found from the adatom's lowest site to a copy of it, less that site's energy. A structure counts as rearranged, and not as a site, if an atom of the slab has left its place, or if the adatom lies over 2 Å below where it would touch the slab from above (by covalent radii).", "doubts": ["Some of these results are doubtful; see the notes after them."], "energies_eV": {"barrier for hopping, in the easiest direction": {"r²SCAN+rVV10": 1.063, "rev-vdW-DF2": 0.428, "RPBE": 0.339}, "adsorption energy": {"r²SCAN+rVV10": -1.842, "rev-vdW-DF2": -1.002, "RPBE": -0.598}, "adsorption energy in the rearranged structure": {"r²SCAN+rVV10": -1.838}}, "agreement_between_methods": ["The barrier for hopping spans 0.724 eV among these 3 methods, or 119% of their mean size.", "The adsorption energy spans 1.244 eV among these 3 methods, or 108% of their mean size.", "The separate search in rev-vdW-DF2 found the directions unlike, with a barrier of 0.573 eV in any but the easiest.", "The separate search in RPBE found the directions unlike, with a barrier of 0.470 eV in any but the easiest.", "They agree on the sign of each energy that more than one of them gives."], "routes_in_r²SCAN+rVV10": {"barrier for hopping, in the easiest direction": "Routes of this height span the whole plane. On the corrected potential one of them has 7 moves, of 2.2, 3.8, 0.1, 0.1, 0.1, 0.1 and 3.8 Å, and advances by (-1.8, -9.4) Å. A move of under 0.3 Å is the surface's own rearrangement, such as a dimer's flip."}, "sites_and_saddles_in_r²SCAN+rVV10": {"lowest site": {"nearest_neighbours_A": "1 Si at 2.40, 1 Si at 2.41, 1 Si at 2.46, 1 Ti at 2.76, 1 Ti at 3.07, 1 Ti at 3.15", "height_over_the_clean_slab's_outermost_atom_A": 0.7, "most_displaced_atom_of_the_slab": "Si, by 1.35 Å, with its neighbours 1 Zn at 2.40, 1 Si at 2.44, 1 Si at 2.45, 2 Si at 2.49, 2 Ti at 2.51, 1 Ti at 2.98, 1 Ti at 2.99 Å", "adatom's_Bader_charge_e": -0.01, "adatom's_Hirshfeld_moment_muB": 0.0, "change_in_the_work_function_eV": 0.23, "atoms_around_the_adatom_A": "Zn 0.00 0.00 0.00; Si 2.14 -0.51 -0.95; Si -0.54 2.23 -0.75; Si -1.20 -2.05 -0.63; Ti -2.57 0.46 -0.88; Ti 0.43 1.00 -2.87; Ti 2.30 1.99 -0.82; Si -1.38 -1.01 -2.82; Ti 1.70 -2.97 -0.74; Si 1.18 -1.59 -2.91; Si -2.26 1.55 -3.00"}, "saddle of the hop": {"energy_over_the_lowest_site_eV": 1.063, "nearest_neighbours_A": "1 Ti at 2.65", "height_over_the_clean_slab's_outermost_atom_A": 2.25, "most_displaced_atom_of_the_slab": "Si, by 0.05 Å", "adatom's_Bader_charge_e": -0.03, "adatom's_Hirshfeld_moment_muB": 0.0, "change_in_the_work_function_eV": -0.04, "adatom's_rough_share_of_the_motion_along_the_path": 0.99, "atoms_around_the_adatom_A": "Zn 0.00 0.00 0.00; Ti 1.26 -0.20 -2.32; Si -1.42 0.51 -2.31; Si 0.39 2.50 -2.22; Si -0.39 -2.57 -2.34; Si 2.12 -2.64 -2.32"}, "other site 1": {"energy_over_the_lowest_site_eV": 0.814, "nearest_neighbours_A": "1 Si at 2.40, 1 Si at 2.44, 1 Ti at 2.83, 1 Ti at 2.94", "height_over_the_clean_slab's_outermost_atom_A": 1.72, "most_displaced_atom_of_the_slab": "Si, by 1.18 Å, with its neighbours 1 Si at 2.35, 1 Si at 2.38, 1 Si at 2.39, 1 Ti at 2.51, 1 Ti at 2.59, 1 Ti at 2.82 Å", "adatom's_Bader_charge_e": -0.2, "adatom's_Hirshfeld_moment_muB": 0.16, "cell's_moment_muB": 1.64, "change_in_the_work_function_eV": 0.19, "atoms_around_the_adatom_A": "Zn 0.00 0.00 0.00; Si 0.49 -1.54 -1.77; Si -0.67 1.59 -1.73; Ti 2.04 0.90 -1.74; Ti -2.19 -0.75 -1.81; Ti -0.12 0.04 -3.80; Si -3.19 1.64 -1.83; Si 1.14 3.56 -1.72; Si -1.50 -3.42 -1.77"}, "rearranged structure": {"energy_over_the_lowest_site_eV": 0.004, "nearest_neighbours_A": "1 Si at 2.56, 2 Si at 2.64, 1 Si at 2.71, 1 Ti at 2.73, 1 Ti at 2.83, 1 Ti at 2.98, 1 Ti at 3.00", "height_over_the_clean_slab's_outermost_atom_A": 0.19, "most_displaced_atom_of_the_slab": "Si, by 2.73 Å, with its neighbours 1 Si at 2.28, 1 Si at 2.42, 1 Si at 2.49, 1 Ti at 2.51, 1 Zn at 2.64, 1 Ti at 2.76, 1 Ti at 2.79 Å", "adatom's_Bader_charge_e": 0.01, "adatom's_Hirshfeld_moment_muB": 0.0, "change_in_the_work_function_eV": 0.15, "atoms_around_the_adatom_A": "Zn 0.00 0.00 0.00; Si 2.52 -0.37 -0.26; Si -1.95 -1.76 -0.17; Si -0.78 2.51 -0.27; Si 0.62 -1.30 -2.29; Ti -0.21 1.27 -2.40; Ti -2.74 0.62 -0.27; Ti 1.24 -2.70 -0.22; Ti 2.05 2.17 -0.23; Si -1.98 -0.77 -2.37; Si 2.48 0.77 -2.38; Si -0.99 -3.35 1.15"}}, "in_the_other_searches": {"rev-vdW-DF2": {"lowest site": {"nearest_neighbours_A": "2 Si at 2.44, 1 Si at 2.49, 1 Ti at 2.76, 2 Ti at 3.20", "size_of_the_adatom's_moment_muB": 0.0}, "saddle of the easiest hop": {"nearest_neighbours_A": "1 Ti at 2.65", "size_of_the_adatom's_moment_muB": 0.0}}, "RPBE": {"lowest site": {"nearest_neighbours_A": "2 Si at 2.46, 1 Si at 2.51, 1 Ti at 2.82, 1 Ti at 3.21, 1 Ti at 3.26", "size_of_the_adatom's_moment_muB": 0.0}, "saddle of the easiest hop": {"nearest_neighbours_A": "1 Ti at 2.73", "size_of_the_adatom's_moment_muB": 0.0}}}, "clean_surface": {"work_function_eV": {"r²SCAN+rVV10": 3.84, "rev-vdW-DF2": 4.03, "RPBE": 3.66}, "top_layer's_d_band_centre_from_the_Fermi_level_eV": {"r²SCAN+rVV10": {"Ti": 1.0}}}, "free_atom": {"moment_muB": {"r²SCAN+rVV10": 0.0, "rev-vdW-DF2": 0.0, "RPBE": 0.0}}, "notes_on_the_results": {"doubts": ["The search in r²SCAN+rVV10, rev-vdW-DF2 and RPBE ended with a site or path that DFT hadn't converged and that might change a barrier.", "r²SCAN+rVV10 converged on a lower saddle than the one given, which the search's last paths don't include, so it may have missed a lower route.", "The search met a structure in which the atom has gone beneath the surface, or displaced or reacted with its atoms, and which is 0.39 eV lower in rev-vdW-DF2 and 0.40 eV lower in RPBE. So any barriers are those of a metastable adatom, and the barrier to that structure, which wasn't calculated, may be lower.", "In r²SCAN+rVV10 and rev-vdW-DF2 a path between sites that is lower than the hop leads down into a rearranged structure, on the corrected potential. It wasn't counted as a hop, so the atom may well sink or react before it hops, and no rates are given.", "The separate search in rev-vdW-DF2 and RPBE gave a lower barrier for hopping in the easiest direction. Its saddle isn't quite r²SCAN+rVV10's, so the difference may be a missed path's, and not the functional's."]}, "run_times": ["r²SCAN+rVV10 relaxation of a clean slab (96 atoms): 609 s on 16 vCPUs (AMD EPYC).", "search for sites and paths on the learned potential PET-MAD-S v1.6.0 (97 atoms): 275 s on 8 vCPUs (AMD EPYC).", "r²SCAN+rVV10 single points that steer the search in the DFT code, 49 runs (97 atoms): 12 to 32 s each on one H100.", "search for sites and paths on the learned potential PET-OMAD-S v1.0.0, corrected to the DFT points so far, 3 runs (97 atoms): 1,631 to 1,820 s each on 8 vCPUs (AMD EPYC, Intel Xeon).", "search for sites and paths on the learned potential PET-OMAD-S v1.0.0, corrected to the DFT points so far, 19 runs (97 atoms): 288 to 4,818 s each on 16 vCPUs (AMD EPYC, Intel Xeon).", "r²SCAN+rVV10 points that settle a minimum, and its search for lower states, in the DFT code, 6 runs (97 atoms): 50 to 107 s each on one H100.", "r²SCAN+rVV10 points that settle a saddle, and its search for lower states, in the DFT code, 20 runs (97 atoms): 51 to 153 s each on one H100.", "r²SCAN+rVV10 single point of a clean slab, with the search for lower states, in the DFT code (96 atoms): 622 s on 16 vCPUs (AMD EPYC).", "r²SCAN+rVV10 states of a free atom in the DFT code (1 atoms): 23 s on 8 vCPUs (AMD EPYC).", "r²SCAN+rVV10 single points for the adatom's vibrations in the DFT code, 2 runs (97 atoms): 21 to 23 s each on one H100.", "rev-vdW-DF2 relaxation of a clean slab, 2 runs (96 atoms): 63 to 347 s each on 16 vCPUs (AMD EPYC).", "rev-vdW-DF2 single point of a clean slab, with the search for lower states, in the DFT code (96 atoms): 359 s on 16 vCPUs (AMD EPYC).", "rev-vdW-DF2 states of a free atom in the DFT code (1 atoms): 14 s on 8 vCPUs (AMD EPYC).", "rev-vdW-DF2 points that settle a minimum, and its search for lower states, in the DFT code, 2 runs (97 atoms): 38 to 48 s each on one H100.", "rev-vdW-DF2 points that settle a saddle, and its search for lower states, in the DFT code, 14 runs (97 atoms): 29 to 139 s each on one H100.", "rev-vdW-DF2 single points that steer the search in the DFT code, 17 runs (97 atoms): 12 to 21 s each on one H100.", "RPBE relaxation of a clean slab, 2 runs (96 atoms): 68 to 355 s each on 16 vCPUs (AMD EPYC).", "RPBE single point of a clean slab, with the search for lower states, in the DFT code (96 atoms): 402 s on 16 vCPUs (AMD EPYC).", "RPBE states of a free atom in the DFT code (1 atoms): 7 s on 8 vCPUs (AMD EPYC).", "RPBE points that settle a minimum, and its search for lower states, in the DFT code, 3 runs (97 atoms): 36 to 46 s each on one H100.", "RPBE points that settle a saddle, and its search for lower states, in the DFT code, 14 runs (97 atoms): 35 to 147 s each on one H100.", "RPBE single points that steer the search in the DFT code, 22 runs (97 atoms): 9 to 24 s each on one H100."]}